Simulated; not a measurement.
{"formula": "Sr2HfIrO6", "space_group": "C2/m", "property": "magnetic ground state among collinear orders", "method": {"name": "r²SCAN", "program": "The DFT code, and the DFT code for spin–orbit coupling, in r²SCAN's locally collinear form", "known_error": "On oxides and halides that come out as metals without a U in our tests, it told rightly whether a magnet has a net moment or is an antiferromagnet in 25 of 44, and gave moments to 32 of 38 that have no magnetic order. Its competing phases and elements may have used one too. Put on one zero, their energies agreed within 0.13 meV per atom in nine of ten, but about one magnetic run in fifty ended in another state."}, "notes": ["The moments are spins alone, and a site's is that within a sphere whose radius is about 0.4 of its atom's shortest bond. That holds only a third to three quarters of a 4d or 5d ion's spin.", "A label such as O1 counts that element's sites, in the structure's order.", "The values with spin–orbit coupling rest on a further run, with no atom moved and the spins started along c. All the others leave it out.", "Without a U, r²SCAN can turn an insulating oxide or halide with moments into a metal.", "The magnetic orders were compared without spin–orbit coupling, which is strong on Ir, and can change which is lowest.", "r²SCAN can give a metal moments that are too large, or that the real one lacks, and can choose the wrong order."], "caution": "Some of these results are doubtful; see the notes after them.", "structure": {"cell": {"a": 9.818, "b": 5.661, "c": 5.719, "beta": 125.49}, "sites": [["Sr", "4i", 0.2487, 0, 0.745], ["Hf", "2a", 0, 0, 0], ["Ir", "2d", 0, 0.5, 0.5], ["O", "4i", 0.2539, 0, 0.1982], ["O", "8j", 0.0294, 0.2536, 0.2825]], "relaxed_in": "r²SCAN", "starting_structure": "a calculated one, made by putting other elements into a structure from the Materials Project or the Crystallography Open Database and relaxing it with the learned potential PET-OMat"}, "values": {"magnetic_order": "ferromagnetic", "kind_of_order_is_decided_in_this_method": true, "net_moment_μB_per_formula_unit": 1.0, "magnetisation_T": 0.09, "site_moments_μB": {"Ir": 0.45, "O1": 0.07, "O2": 0.06}, "spin_polarisation_at_fermi_level_percent": -100, "whole_band_gap_of_the_insulating_spin_eV": 2.71, "with_spin_orbit": {"sizes_of_spin_moments_μB": {"Ir": 0.04}, "net_spin_moment_μB_per_formula_unit": 0.08}, "without_it_on_the_same_k_points": {"sizes_of_spin_moments_μB": {"Ir": 0.46}, "net_spin_moment_μB_per_formula_unit": 1.0}, "list_of_orders": [{"order": "parallel spins", "energy_meV_per_magnetic_atom": 0}, {"order": "spins opposed in 1/5 of the Ir–Ir pairs at 5.67 Å and half at 5.72 Å", "energy_meV_per_magnetic_atom": 15.3}, {"order": "spins opposed in 2/5 of the Ir–Ir pairs at 5.67 Å and all at 5.72 Å", "energy_meV_per_magnetic_atom": 30}, {"order": "spins opposed in 3/5 of the Ir–Ir pairs at 5.67 Å and none at 5.72 Å", "energy_meV_per_magnetic_atom": 31}]}, "ground_state": {"method": "r²SCAN", "program": "The DFT code, and the DFT code for spin–orbit coupling, in r²SCAN's locally collinear form", "energy_above_hull_meV_per_atom": 5}, "notes_on_the_results": {"notes": ["By their coarse meshes of k-points, the list's energies can be several meV off.", "The polarisation is averaged over about 0.1 eV, and is negative since it favours the minority spin.", "This is the lowest state found from 11 collinear starts. The list's distances and energies, per Ir, are from rougher runs with fewer k-points, on the structure relaxed from parallel spins. With the two compared states relaxed and with the full k-points, the best other state of short period lies 29 meV per Ir higher. An order that turns over less often, as with two layers up and two down, lies closer to parallel spins, at +15.2 meV per Ir with the full k-points, but isn't counted as the best other state. The list leaves out further states, from +48 up.", "It is a half-metal, with its gap in the majority spin.", "Its states at the Fermi level have no value with spin–orbit coupling, since the ground state and the further runs with it and without it don't all have the same net moment, which may or may not be the coupling's doing.", "The run with the coupling was started afresh, and also from larger moments. The starts ended within 0.1 meV per atom of each other, and the first is given.", "With spin–orbit coupling, Ir's spin density can point many ways within each atom, and r²SCAN has no unique form for that. The run with it takes the locally collinear form, which follows the spin's direction at each point. The gap and Ir's spin can depend strongly on that choice, and on the code. The projected form, which is the DFT code's default and takes only the spin along one axis, tends to give narrower gaps, and the multicollinear form wider ones. None is known to be the most accurate.", "The integral of the spin density's size, whatever its direction, is 0.82 μB per formula unit with the coupling and 1.10 without it."]}}